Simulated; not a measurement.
{"formula": "Ca3Pd2Ag", "space_group": "P4/mmm", "property": "surface energy and work function", "of": {"face": "(0 0 1)", "terminations": ["Ca, with Pd at 1.69 Å, Ca at 3.42 Å and Pd at 5.14 Å beneath it as cut", "Ag, with Ca at 1.95 Å beneath it as cut"]}, "method": {"name": "r²SCAN on a slab", "program": "dft", "known_error": "In our r²SCAN tests, work functions were 0.2 eV too low on average and up to 0.7 (37 faces of 16 crystals), and five elements' mean surface energies within 21% of measurement; compounds' are untested."}, "notes": ["The surface stress is rough: in our test on one face of a metal, it went from 0.8 to 1.9 N/m with the mesh and the thickness.", "The cut breaks 31.6 Ca–Ag (3.18 Å) and 7.9 Pd–Ag (3.64 Å) bonds per nm², for the two new faces together.", "The slab's two sides differ, so its energy and stress are their means, and any pair of numbers is in the order of the terminations.", "The slab is bare and stoichiometric. A learned potential (PET-OMat) chose its cut and starting positions, from which r²SCAN relaxed it, with its middle held. A reconstruction may have been missed, and no other thickness was tried."], "structure": {"cell": {"a": 3.56, "c": 10.734}, "sites": [["Ca", "1a", 0, 0, 0], ["Ca", "2g", 0, 0, 0.3183], ["Pd", "2h", 0.5, 0.5, 0.1606], ["Ag", "1d", 0.5, 0.5, 0.5]], "relaxed_in": "r²SCAN", "starting_structure": "a calculated one from the Alexandria database", "slab": {"atoms": 6, "thickness_A": 10.7, "surface_cell": {"a": 3.56, "b": 3.56, "gamma": 90.0}}}, "values": {"mean_surface_energy_J_per_m2": 0.86, "work_function_eV": [2.88, 4.17], "mean_tensile_surface_stress_averaged_over_directions_N_per_m": 0.5, "outer_atoms_move_out_from_slab_middle_A": [{"Ca": -0.02}, {"Ag": -0.07}]}, "ground_state": {"method": "r²SCAN", "program": "dft", "energy_above_hull_meV_per_atom": 20, "magnetic_order": "none"}, "notes_on_the_results": {"notes": ["Another cut of this face gives 0.87 J/m²."]}, "run_times": {"this_property": ["The learned potential PET-OMat, first guess at the structure, which DFT may not use (6 atoms): 10 s on 4 vCPUs (AMD EPYC).", "The learned potential PET-OMat, screening and relaxations of candidate slabs, 3 runs (at most 112 atoms): from 15 s (1 face) to 7.0 min (14 faces) on 16 vCPUs (AMD EPYC), summing to 8.2 min.", "r²SCAN relaxation in a fixed cell, 3 runs (cell with vacuum): from 13 s (12 atoms, 66 k-points, 5 steps) to 1.8 min (48 atoms, 24 k-points, 4 steps) on 16 vCPUs, summing to 3.0 min.", "r²SCAN relaxation in a fixed cell (6 atoms, 121 k-points, cell with vacuum, 5 steps): 33 s on 4 vCPUs (Intel Xeon).", "r²SCAN single point, 5 runs: from 9 s (12 atoms, 128 k-points, cell with vacuum) to 1.8 min (30 atoms, 64 k-points, cell with vacuum) on 16 vCPUs, summing to 4.3 min.", "r²SCAN single point, 3 runs (6 atoms): from 38 s (256 k-points, cell with vacuum) to 97 s (1,664 k-points) on 4 vCPUs (Intel Xeon), summing to 2.9 min.", "Together these used 4.4 vCPU-hours.", "These runs were for 4 cuts of its faces together."]}}